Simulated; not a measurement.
{"formula": "C5H11F3N2", "space_group": "P-1", "property": "refractive index and optical absorption", "method": {"name": "r²SCAN+rVV10 by independent particles, moved to HSE06's gap, without excitons, local fields, phonons or spin–orbit coupling", "program": "dft", "known_error": "In our tests on three crystals of molecules or rare-gas atoms the refractive index was 6 to 9% too high, partly because their relaxed cells are denser than the measured ones."}, "notes": ["Local fields, which are strong in a molecule or a molecular ion, would lower the index most along its bonds, and can halve the birefringence.", "The onsets rest on HSE06's gap, which is too narrow in such crystals, and leave out excitons, which lower a real edge and so take back much of that error, or reverse it. In our two tests, that gap lay 0.3 and 0.4 eV above the measured edge of absorption.", "Coordinates of k are in the reciprocal axes of the conventional cell.", "The remaining notes are on the crystal's structure and ground state.", "In a crystal of molecules, the gap in r²SCAN+rVV10 was typically 35 to 45% narrower than by G₀W₀ in our tests."], "caution": "The crystal's structure or ground state is in some doubt; see the notes after the results.", "values": {"refractive_index_at_long_wavelengths": 1.56, "electronic_permittivity": 2.45, "refractive_index_at_589_nm": 1.58, "refractive_index_at_589_nm_by_polarisation": {"at 22° from a": 1.47, "at 42° from c": 1.61, "at 48° from c": 1.66}, "birefringence_at_long_wavelengths": 0.171, "birefringence_at_589_nm": 0.185, "abbe_number": 46, "onset_of_direct_absorption_at_1_per_μm_eV": 5.94, "onset_above_band_gap_eV": 0.05, "onset_of_direct_absorption_at_10_per_μm_eV": 6.05, "direct_absorption_at_589_nm_per_μm": 0, "efficiency_of_an_ideal_solar_cell_0.5_μm_thick_by_direct_absorption_percent": 0.0}, "structure": {"cell": {"a": 6.925, "b": 8, "c": 8.05, "alpha": 101.41, "beta": 112.71, "gamma": 112.95}, "sites": [["C", "2i", 0.0025, 0.1189, 0.2251], ["C", "2i", 0.1731, 0.3738, 0.5547], ["C", "2i", 0.2358, 0.4914, 0.3426], ["C", "2i", 0.3472, 0.6488, 0.5162], ["C", "2i", 0.404, 0.6894, 0.8531], ["H", "2i", 0.0971, 0.9812, 0.7258], ["H", "2i", 0.1064, 0.7721, 0.1538], ["H", "2i", 0.1209, 0.8932, 0.917], ["H", "2i", 0.1362, 0.0843, 0.2155], ["H", "2i", 0.1106, 0.2735, 0.6188], ["H", "2i", 0.2184, 0.483, 0.2017], ["H", "2i", 0.2745, 0.6173, 0.8967], ["H", "2i", 0.4348, 0.8371, 0.869], ["H", "2i", 0.4512, 0.8068, 0.5593], ["H", "2i", 0.4229, 0.2992, 0.0558], ["H", "2i", 0.457, 0.0884, 0.6746], ["N", "2i", 0.129, 0.3221, 0.3703], ["N", "2i", 0.3055, 0.5722, 0.6458], ["F", "2i", 0.0713, 0.311, 0.8877], ["F", "2i", 0.331, 0.8817, 0.1903], ["F", "2i", 0.2933, 0.0579, 0.5722]], "relaxed_in": "r²SCAN+rVV10", "starting_structure": "a measured one from the Crystallography Open Database"}, "ground_state": {"method": "r²SCAN+rVV10", "program": "dft", "energy_above_hull_meV_per_atom": 186, "magnetic_order": "none"}, "notes_on_the_results": {"notes": ["Every transition is moved up by 0.94 eV, which makes the least direct gap 5.89 eV, as in HSE06. That is also its band gap.", "The transition across r²SCAN+rVV10's least direct gap, at the zone-boundary point k = (0, 0.5, 0), is forbidden or nearly so: its Kane energy 2|p|²/m is under 0.01 eV. The first transition at that point whose mean Kane energy is 1 eV or more lies 0.43 eV higher.", "Some polarisation reaches 1 per μm at 5.91 eV, and at 7.30 eV all of them do, a spread of 1.39 eV. The first polarisation lies at 15° from c and the last at 16° from a, 50° apart.", "Up to 13 eV, the mean ε₂, smoothed by 0.1 eV, has peaks of 2.3 at 6.4 eV, 3.7 at 7.3 eV and 0.84 at 8.2 eV.", "The remaining notes are on the crystal's structure and ground state.", "The crystal's relaxation moved far from the starting structure.", "Its volume ends 8% smaller than in the measured structure from which it began. The calculation leaves out thermal and zero-point expansion."]}, "run_times": {"this_property": ["HSE06 single point with band energies (42 atoms, 3×3×3 k-mesh, bands at 7 k-points): 14 s on 16 vCPUs (AMD EPYC).", "r²SCAN+rVV10 single point with independent-particle optics (42 atoms, 4×4×4 k-mesh, 154 bands, k·p interpolation between the k-points): 39 s on 16 vCPUs (Intel Xeon).", "r²SCAN+rVV10 single point with independent-particle optics (42 atoms, 4×4×4 k-mesh, 1 k-point for the optics, 64 empty bands): 20 s on 16 vCPUs (AMD EPYC).", "Together these used 19 vCPU-minutes."]}}